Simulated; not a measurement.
{"formula": "NiCu3", "space_group": "Fm-3m", "property": "plasma frequency and Fermi velocity", "method": {"name": "r²SCAN", "program": "The DFT code and BoltzTraP2 26.3.1", "known_error": "In our tests on 28 metals, its plasma frequencies missed the measured ones by 13% in the median and were mostly too high, most of all in the magnets Fe and FeSn, at 1.7 and 2.6 times the measured."}, "notes": ["BoltzTraP2 interpolated the bands from 165 irreducible k-points. The sums over the Fermi surface are at 300 K, without spin–orbit coupling. The plasma frequency is Drude's, unscreened. All electrons are taken to have one mean free path λ, which isn't calculated. Correlations that make electrons heavier are left out."], "structure": {"cell": {"a": 5.631}, "sites": [["Ni", "4a", 0, 0, 0], ["Cu", "4b", 0.5, 0.5, 0.5], ["Cu", "8c", 0.25, 0.25, 0.25]], "relaxed_in": "r²SCAN", "starting_structure": "a calculated one from the Open Quantum Materials Database"}, "values": {"plasma_frequency_eV": 6.21, "rms_fermi_velocity_1e5_m_per_s": 6.21, "resistivity_times_mean_free_path_1e-16_ohm_m2": 8.31}, "ground_state": {"method": "r²SCAN", "program": "dft", "energy_above_hull_meV_per_atom": 60, "magnetic_order": "none"}, "notes_on_the_results": {"notes": ["On their own k-mesh, these sums have 0.43 states per eV and atom at the Fermi level.", "The remaining notes are on the crystal's structure and ground state.", "Another structure of this formula, one built by analogy with a form of PdCu₃, in space group P4/mmm, lies 35 meV per atom below the crystal."]}, "run_times": {"this_property": ["r²SCAN single point with band energies, 3 runs (4 atoms, 1,024 k-points): from 7 s (bands at 72 k-points) to 12 s (bands at 320 k-points) on 4 vCPUs (AMD EPYC), summing to 27 s.", "BoltzTraP2, band interpolation and Boltzmann transport, 2 runs (4 atoms): 9 s (3 bands, 165 irreducible k-points) and 10 s (4 bands, 72 irreducible k-points) on 4 vCPUs (Intel Xeon).", "Together these used 3.1 vCPU-minutes."]}}